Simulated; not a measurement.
{"series": "Knocking Hf, kicked with all its shared ligands, off bare amorphous HfO₂, along the normal, after a modification (3 in the cell, or 2.5 per nm²)", "what_changes": "the modifier, and with it the site", "about": "These values are gathered from the members' own records, and the series may have further members that aren't given here. A pair of members is compared in the methods that have both. The methods disagree on it if two put it in opposite orders, each by more than any stated margin, and it's otherwise too close to tell if one is within that margin. Signs are counted likewise. A percentage is null where the mean size is within the margin. Agreement between methods doesn't show that they're right.", "quantities": [{"quantity": "the least kick that takes it off, in eV", "methods_and_checks": ["Molecular dynamics in r²SCAN in VASP, on few k-points, with each threshold found to within 3%. Where surfaces are compared, each has one site, chosen for its few bonds to the host, and beside a foreign atom if any is. It needn't be the easiest site. A group's atoms all get the same velocity, and the threshold for a recoil of just one of them could be quite different. A sample was searched again in other functionals. Three thresholds in r²SCAN were checked against electron-beam damage. A threshold's largest part is the energy to free an atom, which was checked by 24 elements' cohesive energies, without zero-point or spin–orbit terms. In r²SCAN those are a mean of 0.36 eV (6%) off, and the differences between elements 0.51 eV (25%), of which 94% have the right sign. The three thresholds meet the marks that were set beforehand, and those differences miss theirs, of 20%. Neither check has a surface of this sort, so it's unchecked."], "members": [{"member": "O replaced by 2 Br: HfBr₄ from atom 81, with 8 bonds to Hf and O", "note": "Its own record lists doubts.", "r²SCAN": 16.0}, {"member": "O replaced by 2 Cl: HfCl₄ from atom 63, with 6 bonds to Hf and O", "note": "Its own record lists doubts.", "r²SCAN": 12.3}, {"member": "O replaced by 2 F: HfF₃ from atom 63, with 4 bonds to Hf and O", "note": "Its own record lists doubts.", "r²SCAN": 16.7}, {"member": "added HCl: HfCl₂ from atom 63, with 8 bonds to Hf and O", "note": "HfCl₂O leaves. It probably has to squeeze past another atom. Its own record lists doubts.", "r²SCAN": 15.9}, {"member": "added HF: HfF₃ from atom 63, with 5 bonds to Hf and O", "note": "After a weaker kick it comes back while moving fast sideways, and might then bounce off.", "r²SCAN": 16.5}]}, {"quantity": "the frozen removal energy, in eV", "methods_and_checks": ["In VASP, on few k-points. The energy to take the kicked atoms far away with every atom frozen, theirs and the slab's, as single points on the r²SCAN structure. The slab and the free atoms are each neutral, and each the lowest that a few starting spins led to. The other methods start from r²SCAN's electronic states, and only rVV10 has long-range dispersion. Nothing relaxes, so it's more than a desorption energy. It can't be measured."], "members": [{"member": "O replaced by 2 Br: HfBr₄ from atom 81, with 8 bonds to Hf and O", "note": "Its own record lists doubts.", "r²SCAN": 16.18, "r²SCAN+rVV10": 17.05, "PBEsol": 15.53, "RPBE": 12.64, "HSE06": 15.92}, {"member": "O replaced by 2 Cl: HfCl₄ from atom 63, with 6 bonds to Hf and O", "note": "Its own record lists doubts.", "r²SCAN": 14.2, "r²SCAN+rVV10": 14.83, "PBEsol": 13.55, "RPBE": 11.37, "HSE06": 13.97}, {"member": "O replaced by 2 F: HfF₃ from atom 63, with 4 bonds to Hf and O", "note": "Its own record lists doubts.", "r²SCAN": 12.74, "r²SCAN+rVV10": 13.12, "PBEsol": 12.32, "RPBE": 10.54, "HSE06": 12.64}, {"member": "added HCl: HfCl₂ from atom 63, with 8 bonds to Hf and O", "note": "Its own record lists doubts.", "r²SCAN": 21.88, "r²SCAN+rVV10": 22.43, "PBEsol": 21.51, "RPBE": 18.66, "HSE06": 21.88}, {"member": "added HF: HfF₃ from atom 63, with 5 bonds to Hf and O", "r²SCAN": 13.39, "r²SCAN+rVV10": 13.78, "PBEsol": 12.94, "RPBE": 11.01, "HSE06": 13.27}], "agreement": {"margin": 0.1, "all methods": {"on_each_member's_sign": {"agree": 5, "disagree": 0}, "on_each_pair's_order": {"agree": 10, "disagree": 0}}, "r²SCAN+rVV10 against r²SCAN": {"on_each_member's_sign": {"agree": 5, "disagree": 0}, "on_each_pair's_order": {"agree": 10, "disagree": 0}, "mean_difference": 0.564, "mean_absolute_difference_as_percent_of_the_mean_size": 3.6, "mean_absolute_difference_in_changes_between_members_as_percent_of_their_mean_size": 5.8}, "PBEsol against r²SCAN": {"on_each_member's_sign": {"agree": 5, "disagree": 0}, "on_each_pair's_order": {"agree": 10, "disagree": 0}, "mean_difference": -0.508, "mean_absolute_difference_as_percent_of_the_mean_size": 3.2, "mean_absolute_difference_in_changes_between_members_as_percent_of_their_mean_size": 3.7}, "RPBE against r²SCAN": {"on_each_member's_sign": {"agree": 5, "disagree": 0}, "on_each_pair's_order": {"agree": 10, "disagree": 0}, "mean_difference": -2.83, "mean_absolute_difference_as_percent_of_the_mean_size": 18.1, "mean_absolute_difference_in_changes_between_members_as_percent_of_their_mean_size": 16.7}, "HSE06 against r²SCAN": {"on_each_member's_sign": {"agree": 5, "disagree": 0}, "on_each_pair's_order": {"agree": 10, "disagree": 0}, "mean_difference": -0.142, "mean_absolute_difference_as_percent_of_the_mean_size": 0.9, "mean_absolute_difference_in_changes_between_members_as_percent_of_their_mean_size": 3.1}}}]}